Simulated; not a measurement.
{"formula": "Ga2AsP", "space_group": "R3m", "property": "point defect", "of": {"defect": "interstitial As"}, "method": {"name": "r²SCAN supercell at one k-point, searched from several starting structures in PBEsol, corrected for its size, and set against HSE06's band edges", "program": "VASP 6.6.1, with our DFT code for the band edges and the permittivity, and pydefect 0.10.1 for the correction", "known_error": "This sort of defect wasn't checked systematically, but donors' levels deeper than 0.1 eV were 0.4 eV from measured ones on average, and anion vacancies' 0.6 eV; formation energies were 0.5 eV off for Schottky and Frenkel pairs, nearly all in halides, and a like calculation of neutral oxygen vacancies was 0.8 eV off."}, "notes": ["Charges from +1 to −3 were calculated, in a supercell of 48 atoms whose images lie 10.4 Å apart. There, at one mean-value k-point, away from Γ, VASP relaxed 43 defect structures with PBEsol, and then, with r²SCAN, the best at each charge that the defect held. A relaxation stops, often at its first step in the second functional, once it is predicted to gain under 4 meV more in the first or 8 meV in the second, and that gain is counted. One that runs out of steps may have up to 50 meV left. The size correction (after Kumagai and Oba) uses a static permittivity of 12.3 to 12.4 by axis.", "The remaining notes are on the crystal's structure and ground state.", "The gap in r²SCAN is typically 20 to 30% too narrow, by our tests."], "caution": "Some of these results are doubtful; see the notes after them.", "structure": {"cell": {"a": 3.93, "c": 19.261}, "sites": [["Ga", "3a", 0, 0, 0], ["Ga", "3a", 0, 0, 0.4952], ["As", "3a", 0, 0, 0.6224], ["P", "3a", 0, 0, 0.1226]], "relaxed_in": "r²SCAN", "starting_structure": "a calculated one from the Materials Project"}, "values": {"host_band_gap_eV": 1.85, "stable_charges": [1, 0, -1], "transition_levels": [{"charges": "+1/0", "above_valence_band_eV": 0.48, "below_conduction_band_eV": 1.37}, {"charges": "0/-1", "above_valence_band_eV": 0.99, "below_conduction_band_eV": 0.86}], "formation_energy_with_fermi_level_at_valence_band_top_eV": {"+1": 3.03, "0": 3.51, "-1": 4.51}, "formation_energy_with_fermi_level_in_mid_gap_eV": 3.51, "growth_for_these_energies": {"favours_the_defect": "most", "chemical_potentials_from_elements_at_0_K_eV": {"As": 0.0}, "in_equilibrium_with": ["the phases into which the crystal would decompose, in its place", "elemental As"]}, "opposite_growth": {"chemical_potentials_from_elements_at_0_K_eV": {"As": -0.91}, "in_equilibrium_with": ["the phases into which the crystal would decompose, in its place", "elemental Ga", "solid GaP from the Materials Project"], "adds_to_formation_energy_eV": 0.91}, "unpaired_electrons": {"+1": 0, "0": 1, "-1": 0}, "capture_of_a_carrier": {"charge_before": -1, "captures": "hole", "zero_phonon_line_eV": 0.99, "relaxation_energy_eV": 0.26, "mean_phonon_energy_meV": 28, "huang_rhys_factor": null, "classical_barrier_to_nonradiative_capture_eV": null, "emission_peak_if_radiative_eV": 0.73, "emission_width_at_300_K_eV": 0.29}}, "ground_state": {"method": "r²SCAN", "program": "our DFT code", "energy_above_hull_meV_per_atom": 10, "magnetic_order": "none"}, "notes_on_the_results": {"notes": ["Aligned by the mean electrostatic potential, HSE06's valence-band top lies 0.20 eV below r²SCAN's, and its conduction-band bottom 0.21 eV above r²SCAN's, whose gap is 1.45 eV with the supercell's settings. Unless it is said below, a deep level stays put while those edges move, so its depth changes by that edge's shift.", "At a charge of −1, it has 4 Ga at 2.44 to 2.49 Å, and one P atom has moved 4.1 Å away from it. At a charge of 0, with one unpaired electron and 52% of the atoms' spin on one P, it has 4 Ga at 2.43 to 2.48 Å, and one P atom has moved 4.0 Å away from it. At a charge of +1, it has 1 P at 2.29 Å and 3 Ga at 2.41 to 2.46 Å, and one P atom has moved 2.0 Å away from it.", "These energies put the crystal 10 meV per atom above its competing phases of other formulas, which is within the functional's error, so it is taken as level with them, which narrows the chemical potentials' range or fixes them.", "At a charge of −1 the defect can capture a hole from the valence-band top, which frees 0.99 eV. The atoms then move, and give 0.26 eV to phonons, so the emission peaks at 0.73 eV. Of that relaxation, 0.05 eV is the correction for the cell's size, mostly for the ions' polarisation beyond it. The motion and its forces are only those within the cell. By the forces that set off that motion, the phonons' mean energy is 28 meV. That makes the band 0.20 eV wide at half its height in the cold, and 0.29 eV at 300 K. The classical barrier to capture and the Huang–Rhys factor are too sensitive to the small forces that were left on the initial structure to be given. Any error in HSE06's gap passes into these energies. Stiff modes rule the phonons' mean energy, so a Huang–Rhys factor made from it would be a lower bound. In our tests in GaN, this method's emission peaks were 0.15 to 0.9 eV too low.", "At charges of +1, −1 and −3, 13 of the structures began with this As exchanged with a nearby P. Low-lying results were relaxed at neighbouring charges too. The promising ones were relaxed with r²SCAN too, and were to count only where they lay over 0.05 eV below the best other structure. In VASP's runs with r²SCAN, those led to a lower structure than the rest of the search did, by 0.35 eV at 0, 0.38 eV at −1 and 0.20 eV at −3. At 0, −1 and −3 this As has taken the place of one P, and lies 0.03 to 0.13 Å from that site. So the defect is there really As on P's site, with an interstitial P 3.26 to 3.29 Å away. At 0 that P has 1 P at 2.11 Å and 1 Ga at 2.23 Å. At −1 that P is bonded to one of the host's P, at 2.16 Å. At −3 that P is bonded to one of the host's P, at 2.22 Å. No barrier between the forms was calculated, so a higher one may persist, with other levels. The distortions that might trap a carrier at −1 were sought only on the As and the atoms nearest it, which needn't include the displaced P. Once this As has the site of one P, and that atom lies about 4.3 Å away or more, the two are taken as separate defects, and aren't counted here. In PBEsol such a pair lies below the structure that is counted, by about 0.1 eV at +1, with the P 5.1 Å away. So there, and perhaps at other charges, the defect is only metastable. Once it has parted, its energies, levels and stable charges would be those two defects', and not these.", "Where this defect's charge is −3, an atom has left its site, or a carrier lies some way off, so the defect has no clear centre. The size correction's point charge is then put at whichever of several places, among the defect's parts, makes the correction largest. One point charge describes so extended a defect only roughly, so that energy and its levels are less sure.", "Each charge's spin was chosen in PBEsol, at a k-point that splits degenerate levels, so a higher one may be the true one. Only its likeliest places were calculated, so a lower one may have been missed. At a charge of +1 it has pushed one P so far that it may have taken that atom's site, and left that atom as the interstitial. The two may then cost less apart. Only the nearest neighbours are listed, so longer bonds may be left out.", "At a charge of −3 another of the defect's structures may be lower than the one that was picked from the search in PBEsol, so that state's energy may be some tenths of an eV too high.", "The remaining notes are on the crystal's structure and ground state.", "Another structure of this formula, one from Alexandria in space group I-42d, lies 6 meV per atom below the crystal."]}, "run_times": {"this_property": ["Our DFT code, r²SCAN single point (4 atoms, 108 k-points): 2 s on 4 vCPUs (AMD EPYC 9R45).", "Our DFT code, HSE06 single point with band energies (4 atoms, 196 k-points, bands at 1 k-point): 16 s on 16 vCPUs (AMD EPYC).", "Our DFT code, r²SCAN single point with band energies (4 atoms, 256 k-points, bands at 4 k-points): 5 s on 4 vCPUs (Intel Xeon 6975P-C).", "Our DFT code, r²SCAN DFPT Γ-point phonons, permittivity and Born charges with their ground state (4 atoms, 256 k-points, 864-point k-mesh for the density and further k-points of its own for the field's response): 1.8 min on 4 vCPUs (AMD EPYC).", "pydefect, finite-size charge corrections, 48 runs: 2 to 4 s each on 4 vCPUs, summing to 2.0 min.", "Its runs, timed or not, include those on the perfect crystal, and any on an element, but not those behind its hull of competing phases."]}}